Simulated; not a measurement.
{"fragment": "H2", "formula": "H2", "covered_by": "CO*, 6 in the cell, or 5.9 a nm²", "face": "Ru(0001)", "about": "Part of a network of reactions for the thermal atomic layer deposition of Ru on itself. The slab was cut from the crystal at rev-vdW-DF2's lattice (a = 2.711, c = 4.276 Å), and is 6.4 Å thick, with its lowest 50% of atoms held. In rev-vdW-DF2's tests of this slab with Cl, CO and an adatom, a finer k-mesh than the energies' moved an energy of adsorption by up to 0.01 eV (0.5%), a wider cell (where the site was the same) by 0.01 eV (0.6%), and more held layers by 0.07 eV (3.3%), where the percentages are of those energies' mean size.", "method": "Plane-wave PAW DFT in our DFT code. rev-vdW-DF2 made the structures and vibrations, from starts that learned potentials proposed, and r²SCAN+rVV10, optB88-vdW and RPBE are single points on those structures. optB88-vdW is close kin to rev-vdW-DF2, so their agreement shows little. RPBE has no dispersion, so it binds large fragments too weakly, to the slab and to each other. A star marks what is adsorbed. Energies are electronic, with no zero-point energy unless they say so. PET-MAD ran with D3 dispersion. The slab is Ru64, with its lowest 32 atoms held, in a cell of 1.02 nm² by 25 Å, with a dipole correction. Its k-mesh is 2×2 shifted for structures and 3×3 shifted for energies, which are extrapolated from a Gaussian smearing of 0.2 eV. Each energy had a search for lower electronic states. rev-vdW-DF2's also tested for a magnet, and the other methods have spin only where it found one. In a bond or a structure the slab's atoms are marked (s) and the layer's (l), and z is from the slab's highest atom under the layer alone. Atoms count as bonded within 1.22 times the sum of their covalent radii plus 0.1 Å, and hollows of different stacking aren't told apart. Wavenumbers are with the slab held still, so by the reduced mass the stretch of a bond to one of its atoms is too low, by up to about half where that atom is much the lighter. The layer is held still too, so the stretch of a heavy atom's bond to one of its light atoms can be several times too low. The layer's copies are spectators, and whatever the equation names is added to them. Every structure has that same count, which stay whole on the slab but are arranged anew, and its energy is taken against the layer alone, as its own search arranged it, which needn't be the lowest way. What is added can squeeze the spectators into the rest of a small cell, which can cost more than on a wide face at this coverage. Only a metal atom that is added, bare or in a complex, may bond to spectators, and not if one of its ligands is their like. Any other bond to one counts as another species, and so as another step. Whether such a layer would form, or last at a process's temperature, isn't tested here.", "the_layer_alone_in_rev-vdW-DF2": {"copies_by_their_bonds": {"C to 1 Ru": 6}}, "known_errors": ["Against 9 binding energies of H, O and small molecules on Ru, Rh and Ir, derived from measurements, the mean absolute error was 0.33 eV (29% of the mean size) in rev-vdW-DF2, 0.49 (43%) in r²SCAN+rVV10, 0.33 (29%) in optB88-vdW and 0.29 (25%) in RPBE. In rev-vdW-DF2, all of them were too strong. RPBE's error is mostly that of NH₃ and two alkanes, which it binds too weakly or not at all. In rev-vdW-DF2, 7 differences between them of over 0.2 eV (0.61 on average) were 25% off, and 100% had the right sign. So rev-vdW-DF2 missed our pass mark (0.2 eV and 25%, with differences under 50% off and 85% right in sign). Trends between faces are barely tested. No measured case had a halogen, a precursor or a large ligand, or was on Mo or a compound.", "That check is of clean faces. Among spectators only two values were checked, water's binding among O on Ru and CO's barrier to burning among O on Rh (with 0.44 of a layer, against the measured 0.5), and the mean absolute error was 0.18 eV (20% of the mean size) in rev-vdW-DF2, 0.33 (37%) in r²SCAN+rVV10, 0.18 (21%) in optB88-vdW and 0.27 (30%) in RPBE. These are too few for a pass.", "A lower arrangement may exist. A fragment that is no step's reactant has seldom had such a start.", "Of 161 random states and tops on covered faces, a search twice as long from another seed found one lower by over 0.1 eV for 29 (18%), by 1.12 eV at most, and only a higher one for 25. It found one for 1 of the 2 that had none.", "In 14 random cases with no spin in the narrower cells, VASP's r²SCAN+rVV10 gave the saddles' heights over their two ends within 0.008 eV of this program's on average (1.0% of their mean size), and 0.04 eV at worst."], "search": "The learned potential PET-MAD relaxed 56 starts, and then 32 changes to the lowest. The starts brought the free molecule down onto the layer or into a hole in it, or took its poses from the clean face, so a lower form may lie behind a barrier. Some were set aside, as it left the surface (10 starts). Another learned potential relaxed the lowest again. DFT relaxed 4 of the proposed structures.", "reaction": "H2(g) → H2*", "its_energy_eV": {"covered": {"rev-vdW-DF2": -0.51, "r²SCAN+rVV10": -0.62, "optB88-vdW": -0.38, "RPBE": -0.08, "range": "0.54 eV, 136% of their mean size (0.24 eV without RPBE)", "signs": "agree"}, "clean": {"rev-vdW-DF2": -0.52, "r²SCAN+rVV10": -0.69, "optB88-vdW": -0.44, "RPBE": -0.28}}, "rise_from_the_clean_face_eV": {"rev-vdW-DF2": 0.02, "r²SCAN+rVV10": 0.06, "optB88-vdW": 0.07, "RPBE": 0.2, "range": "0.18 eV, of values near zero (0.05 eV without RPBE)", "signs": "too near zero to tell"}, "entrance": "PET-MAD pressed the molecule through the layer onto the slab and lifted it off in several ways, and DFT relaxed only the highest point of the lowest one or two, with the height of its centre held and springs that keep its bonds from stretching far, which can raise it. A point whose layer then moved by over 0.8 Å is passed over, so the easiest way in may be lower. It lay 4.2 Å from the slab, and at -0.06 eV against the free molecule in rev-vdW-DF2. So no clear barrier over the gas was seen, but the potential may hide one further in.", "in_rev-vdW-DF2": {"bonded": "H to 1 Ru (×2)", "bonded_on_the_clean_face": "H to 1 Ru (×2)", "bonds_to_the_slab_Å": {"H1–Ru(s)": [1.75], "H2–Ru(s)": [1.75]}, "own_bonds_Å": {"H1–H2": 0.91}, "bader_charge_e": -0.03, "bader_charges_e": {"H1": -0.01, "H2": -0.02}, "work_function_eV": {"the_layer_alone": 6.17, "with_it": 6.14}, "wavenumbers_cm-1": "275 314 388 872 1676 2388", "to_the_nearest_spectators_Å": ["H1–C(l) 2.99", "H1–C(l) 3.73", "H2–C(l) 4.10"], "structure_Å": "H1 0.00 0.00 1.63; H2 0.05 0.90 1.64; Ru(s) 0.01 0.46 -0.05; C(l) -2.94 0.47 1.87; C(l) -1.36 -3.46 1.34; C(l) 0.27 4.99 1.86"}, "doubts": ["Some of these results are doubtful; see the notes after them."], "notes_on_the_results": {"doubts": ["On PET-MAD 9 of 40 starts of H2* on the clean face broke up, so it may split as it lands. Its state is only the lowest that stayed whole."]}, "run_times": ["a search for a fragment's layers with the learned potential PET-MAD (104 atoms): 2,716 s on 16 vCPUs (AMD EPYC).", "anneals by molecular dynamics, and relaxations with a learned potential, and not DFT (76 atoms): 101 s on one shared H100.", "relaxations with a learned potential, and not DFT, 2 runs (76 to 78 atoms): 2 to 3 s each on one shared H100.", "rev-vdW-DF2 relaxation of a slab in our DFT code, 8 runs (76 to 78 atoms): 64 to 351 s each on 16 vCPUs (AMD EPYC).", "rev-vdW-DF2 single point on a slab in our DFT code, with a search for lower electronic states, 5 runs (76 to 78 atoms): 53 to 374 s each on 16 vCPUs (AMD EPYC).", "a search for a fragment's poses with the learned potential PET-MAD (66 atoms): 158 s on 16 vCPUs (AMD EPYC).", "a search for a fragment's poses among spectators with the learned potential PET-MAD (78 atoms): 401 s on 16 vCPUs (AMD EPYC).", "r²SCAN+rVV10 single point on a slab in our DFT code, with a search for lower electronic states, 3 runs (76 to 78 atoms): 122 to 234 s each on 16 vCPUs (AMD EPYC).", "optB88-vdW single point on a slab in our DFT code, with a search for lower electronic states, 3 runs (76 to 78 atoms): 61 to 114 s each on 16 vCPUs (AMD EPYC, Intel Xeon).", "RPBE single point on a slab in our DFT code, with a search for lower electronic states, 3 runs (76 to 78 atoms): 43 to 121 s each on 16 vCPUs (AMD EPYC, Intel Xeon).", "rev-vdW-DF2 force constants of an adsorbate by finite differences in our DFT code (78 atoms): 195 s on 16 vCPUs (Intel Xeon).", "rev-vdW-DF2 relaxation with a molecule's height held in our DFT code, with the learned potential PET-MAD choosing the steps, 2 runs (78 atoms): 53 to 95 s each on 16 vCPUs (AMD EPYC)."]}